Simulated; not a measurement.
{"material": "amorphous Ga₀.₈Tm₀.₂O₁.₅ on GaN", "family": "amorphous insulators on GaN and silicon carbide", "design": {"channel": "GaN", "host": "Ga", "guest": "Tm", "share": 0.2, "nitrogen": 0}, "what": "one periodic stack of amorphous Ga₀.₈Tm₀.₂O₁.₅ and GaN(0001), with two interfaces", "formula": "Ga160Tm10H18N120O84", "method": "Quenched from the melt with the learned potential PET-MAD, and partly relaxed in r²SCAN (our DFT code) with the channel's inner planes held. The barriers use this stack's line-up, HSE06 edges for the channel, and dielectric-dependent PBE0 edges for the vibrating glass. The channel is two mirrored halves, whose backs are capped with hydrogen and face each other across a gap.", "check_against_measurements": {"summary": "Barriers for holes were compared with 18 photoemission values from three groups, mostly of simple oxides on GaN. A change of insulator within one group's values was 0.63 eV off, against 1.03 eV for predicting no change, but among the metal oxides alone it was hardly better than predicting no change. Barriers for electrons failed the same check (1.6 eV off, no better than no change), and oxynitrides, the interface's own dipole and the other properties are unchecked.", "properties": {"barrier for holes": {"bar": "missed, with an error in a change of 0.63 eV, where 0.5 was allowed and predicting no change gives 1.03", "least_change_taken_as_resolved": "0.65 eV"}}, "failed": {"barrier for electrons": "an error in a change of 1.63 eV, against a bar of 0.50 and 1.60 for predicting no change"}}, "known_limit": "Against 12 measured cases on GaN and SiC, ten of this method's conduction edges were within about 0.8 eV, as often high as low. MgO's was about 3 eV too low, and that of an oxide of Al and Ti 1.5 eV too high. So a change in the barrier for electrons between insulators was no better than predicting none. Where our DFT code holds a lanthanide's 4f shell in the core, it uses pslibrary's PAW files with an added f projector. That projector was set by agreement with VASP, so a repeat in VASP isn't wholly independent.", "caveats": ["The learned potential treated Tm as Lu. DFT has Tm with its 4f shell in the core, so the edges leave out any 4f levels.", "By our own rule, a cell is partly crystallised if its cations' strongest Bragg peak is over half a perfect crystal's. Glassy ones have 0.15 to 0.4 of it, and some lie between.", "The hybrid's gaps of these glasses can miss those of real films by about 2 eV either way. Silica's is 9.9 eV against a measured 8.9 (Afanas'ev and Stesmans, 2000), and MgO's barriers on GaN are 2.3 eV for holes and 0.1 for electrons, against a measured 1.2 and 2.8 (Supardan and colleagues, 2019)."], "against_photoemission": "This very pair wasn't compared. In the check's Ga₂O₃ on GaN, the insulator's conduction edge over the channel's valence edge is 0.38 eV below one group's measured value, and the barrier for holes is within 0.1 eV of one group's measured value. This design may miss by another amount.", "quench_ps": 13.8, "partly_crystallised": false, "strongest_bragg_peak_of_the_cations": 0.222, "barriers_ev": {"electrons": 0.302, "holes": 1.451}, "r2scan_gap_at_one_k_point_ev": 2.261, "largest_force_left_ev_angstrom": 0.057, "structure_from_learned_potential": {"lattice_angstrom": [[9.567, 5.524, 0.0], [-9.567, 5.524, 0.0], [0.0, 0.0, 46.513]], "sites_fractional": [["Ga", 0.9986, 0.4962, 0.6032], ["Ga", 0.1681, 0.8301, 0.601], ["Ga", 0.9945, 0.9914, 0.6039], ["Ga", 0.1637, 0.3298, 0.6027], ["Ga", 0.3333, 0.6632, 0.6041], ["Ga", 0.3319, 0.1627, 0.602], ["Ga", 0.4941, 0.4929, 0.6039], ["Ga", 0.6646, 0.8281, 0.6015], ["Ga", 0.4985, 0.9972, 0.6033], ["Ga", 0.6655, 0.3313, 0.601], ["Ga", 0.8312, 0.6577, 0.6032], ["Ga", 0.8287, 0.1619, 0.6049], ["N", 0.1672, 0.661, 0.5892], ["N", 0.3343, 0.9987, 0.5882], ["N", 0.162, 0.16, 0.5903], ["N", 0.331, 0.4971, 0.5895], ["N", 0.4975, 0.8298, 0.5898], ["N", 0.4971, 0.3301, 0.5887], ["N", 0.6637, 0.658, 0.5897], ["N", 0.8317, 0.997, 0.5895], ["N", 0.6646, 0.1632, 0.5894], ["N", 0.8333, 0.4964, 0.5885], ["N", 0.9971, 0.8273, 0.5898], ["N", 0.9958, 0.328, 0.5899], ["Ga", 0.167, 0.6654, 0.5474], ["Ga", 0.3341, 0.0002, 0.5469], ["Ga", 0.1658, 0.1656, 0.5477], ["Ga", 0.3333, 0.5, 0.5476], ["Ga", 0.4991, 0.8328, 0.5475], ["Ga", 0.4996, 0.3334, 0.5471], ["Ga", 0.6662, 0.6649, 0.5476], ["Ga", 0.8335, 0.0004, 0.5476], ["Ga", 0.6667, 0.1659, 0.5475], ["Ga", 0.8339, 0.5001, 0.547], ["Ga", 0.9994, 0.8327, 0.5475], ["Ga", 0.999, 0.3325, 0.5478], ["N", 0.0, 0.5, 0.5336], ["N", 0.1667, 0.8333, 0.5336], ["N", 0.0, 0.0, 0.5336], ["N", 0.1667, 0.3333, 0.5336], ["N", 0.3333, 0.6667, 0.5336], ["N", 0.3333, 0.1667, 0.5336], ["N", 0.5, 0.5, 0.5336], ["N", 0.6667, 0.8333, 0.5336], ["N", 0.5, 0.0, 0.5336], ["N", 0.6667, 0.3333, 0.5336], ["N", 0.8333, 0.6667, 0.5336], ["N", 0.8333, 0.1667, 0.5336], ["Ga", 0.0, 0.5, 0.4915], ["Ga", 0.1667, 0.8333, 0.4915], ["Ga", 0.0, 0.0, 0.4915], ["Ga", 0.1667, 0.3333, 0.4915], ["Ga", 0.3333, 0.6667, 0.4915], ["Ga", 0.3333, 0.1667, 0.4915], ["Ga", 0.5, 0.5, 0.4915], ["Ga", 0.6667, 0.8333, 0.4915], ["Ga", 0.5, 0.0, 0.4915], ["Ga", 0.6667, 0.3333, 0.4915], ["Ga", 0.8333, 0.6667, 0.4915], ["Ga", 0.8333, 0.1667, 0.4915], ["N", 0.1667, 0.6667, 0.4778], ["N", 0.3333, 1.0, 0.4778], ["N", 0.1667, 0.1667, 0.4778], ["N", 0.3333, 0.5, 0.4778], ["N", 0.5, 0.8333, 0.4778], ["N", 0.5, 0.3333, 0.4778], ["N", 0.6667, 0.6667, 0.4778], ["N", 0.8333, 1.0, 0.4778], ["N", 0.6667, 0.1667, 0.4778], ["N", 0.8333, 0.5, 0.4778], ["N", 0.0, 0.8333, 0.4778], ["N", 1.0, 0.3333, 0.4778], ["Ga", 0.1667, 0.6667, 0.4357], ["Ga", 0.3333, 1.0, 0.4357], ["Ga", 0.1667, 0.1667, 0.4357], ["Ga", 0.3333, 0.5, 0.4357], ["Ga", 0.5, 0.8333, 0.4357], ["Ga", 0.5, 0.3333, 0.4357], ["Ga", 0.6667, 0.6667, 0.4357], ["Ga", 0.8333, 1.0, 0.4357], ["Ga", 0.6667, 0.1667, 0.4357], ["Ga", 0.8333, 0.5, 0.4357], ["Ga", 0.0, 0.8333, 0.4357], ["Ga", 1.0, 0.3333, 0.4357], ["N", 0.0, 0.5, 0.4219], ["N", 0.1667, 0.8333, 0.4219], ["N", 0.0, 0.0, 0.4219], ["N", 0.1667, 0.3333, 0.4219], ["N", 0.3333, 0.6667, 0.4219], ["N", 0.3333, 0.1667, 0.4219], ["N", 0.5, 0.5, 0.4219], ["N", 0.6667, 0.8333, 0.4219], ["N", 0.5, 0.0, 0.4219], ["N", 0.6667, 0.3333, 0.4219], ["N", 0.8333, 0.6667, 0.4219], ["N", 0.8333, 0.1667, 0.4219], ["Ga", 0.0, 0.5, 0.3799], ["Ga", 0.1667, 0.8333, 0.3799], ["Ga", 0.0, 0.0, 0.3799], ["Ga", 0.1667, 0.3333, 0.3799], ["Ga", 0.3333, 0.6667, 0.3799], ["Ga", 0.3333, 0.1667, 0.3799], ["Ga", 0.5, 0.5, 0.3799], ["Ga", 0.6667, 0.8333, 0.3799], ["Ga", 0.5, 0.0, 0.3799], ["Ga", 0.6667, 0.3333, 0.3799], ["Ga", 0.8333, 0.6667, 0.3799], ["Ga", 0.8333, 0.1667, 0.3799], ["N", 0.1667, 0.6667, 0.3661], ["N", 0.3333, 1.0, 0.3661], ["N", 0.1667, 0.1667, 0.3661], ["N", 0.3333, 0.5, 0.3661], ["N", 0.5, 0.8333, 0.3661], ["N", 0.5, 0.3333, 0.3661], ["N", 0.6667, 0.6667, 0.3661], ["N", 0.8333, 1.0, 0.3661], ["N", 0.6667, 0.1667, 0.3661], ["N", 0.8333, 0.5, 0.3661], ["N", 0.0, 0.8333, 0.3661], ["N", 1.0, 0.3333, 0.3661], ["H", 0.3333, 1.0, 0.3442], ["H", 0.1667, 0.1667, 0.3442], ["H", 0.3333, 0.5, 0.3442], ["H", 0.5, 0.8333, 0.3442], ["H", 0.6667, 0.6667, 0.3442], ["H", 0.6667, 0.1667, 0.3442], ["H", 0.8333, 0.5, 0.3442], ["H", 0.0, 0.8333, 0.3442], ["H", 1.0, 0.3333, 0.3442], ["Ga", 0.0034, 0.5042, 0.0016], ["Ga", 0.1669, 0.8356, 0.0012], ["Ga", 0.0046, 0.0054, 0.9983], ["Ga", 0.1705, 0.3382, 1.0], ["Ga", 0.3359, 0.6709, 0.0006], ["Ga", 0.3398, 0.1725, 0.0003], ["Ga", 0.5032, 0.4987, 0.9983], ["Ga", 0.6686, 0.8343, 0.9991], ["Ga", 0.4999, 0.0002, 0.003], ["Ga", 0.6693, 0.3327, 0.0001], ["Ga", 0.8329, 0.6683, 0.9981], ["Ga", 0.8352, 0.1668, 0.0011], ["N", 0.1699, 0.6707, 0.0151], ["N", 0.3345, 0.0037, 0.0149], ["N", 0.1717, 0.172, 0.0137], ["N", 0.3393, 0.5042, 0.0128], ["N", 0.5023, 0.8342, 0.0144], ["N", 0.5062, 0.3371, 0.014], ["N", 0.667, 0.6655, 0.0132], ["N", 0.8363, 0.0006, 0.0135], ["N", 0.6686, 0.1679, 0.0143], ["N", 0.8333, 0.5017, 0.0131], ["N", 0.9981, 0.8347, 0.0127], ["N", 0.0012, 0.3349, 0.0142], ["Ga", 0.1674, 0.6675, 0.0564], ["Ga", 0.3332, 0.0007, 0.0563], ["Ga", 0.1671, 0.1671, 0.0554], ["Ga", 0.3347, 0.5005, 0.0553], ["Ga", 0.5006, 0.8328, 0.0561], ["Ga", 0.5008, 0.3342, 0.0557], ["Ga", 0.6667, 0.6662, 0.0551], ["Ga", 0.8339, 0.9995, 0.0554], ["Ga", 0.6673, 0.1673, 0.0563], ["Ga", 0.8331, 0.5007, 0.0554], ["Ga", 0.9991, 0.8334, 0.0551], ["Ga", 0.0004, 0.3334, 0.0559], ["N", 0.0, 0.5, 0.0696], ["N", 0.1667, 0.8333, 0.0696], ["N", 0.0, 0.0, 0.0696], ["N", 0.1667, 0.3333, 0.0696], ["N", 0.3333, 0.6667, 0.0696], ["N", 0.3333, 0.1667, 0.0696], ["N", 0.5, 0.5, 0.0696], ["N", 0.6667, 0.8333, 0.0696], ["N", 0.5, 0.0, 0.0696], ["N", 0.6667, 0.3333, 0.0696], ["N", 0.8333, 0.6667, 0.0696], ["N", 0.8333, 0.1667, 0.0696], ["Ga", 0.0, 0.5, 0.1117], ["Ga", 0.1667, 0.8333, 0.1117], ["Ga", 0.0, 0.0, 0.1117], ["Ga", 0.1667, 0.3333, 0.1117], ["Ga", 0.3333, 0.6667, 0.1117], ["Ga", 0.3333, 0.1667, 0.1117], ["Ga", 0.5, 0.5, 0.1117], ["Ga", 0.6667, 0.8333, 0.1117], ["Ga", 0.5, 0.0, 0.1117], ["Ga", 0.6667, 0.3333, 0.1117], ["Ga", 0.8333, 0.6667, 0.1117], ["Ga", 0.8333, 0.1667, 0.1117], ["N", 0.1667, 0.6667, 0.1254], ["N", 0.3333, 1.0, 0.1254], ["N", 0.1667, 0.1667, 0.1254], ["N", 0.3333, 0.5, 0.1254], ["N", 0.5, 0.8333, 0.1254], ["N", 0.5, 0.3333, 0.1254], ["N", 0.6667, 0.6667, 0.1254], ["N", 0.8333, 1.0, 0.1254], ["N", 0.6667, 0.1667, 0.1254], ["N", 0.8333, 0.5, 0.1254], ["N", 0.0, 0.8333, 0.1254], ["N", 1.0, 0.3333, 0.1254], ["Ga", 0.1667, 0.6667, 0.1675], ["Ga", 0.3333, 1.0, 0.1675], ["Ga", 0.1667, 0.1667, 0.1675], ["Ga", 0.3333, 0.5, 0.1675], ["Ga", 0.5, 0.8333, 0.1675], ["Ga", 0.5, 0.3333, 0.1675], ["Ga", 0.6667, 0.6667, 0.1675], ["Ga", 0.8333, 1.0, 0.1675], ["Ga", 0.6667, 0.1667, 0.1675], ["Ga", 0.8333, 0.5, 0.1675], ["Ga", 0.0, 0.8333, 0.1675], ["Ga", 1.0, 0.3333, 0.1675], ["N", 0.0, 0.5, 0.1813], ["N", 0.1667, 0.8333, 0.1813], ["N", 0.0, 0.0, 0.1813], ["N", 0.1667, 0.3333, 0.1813], ["N", 0.3333, 0.6667, 0.1813], ["N", 0.3333, 0.1667, 0.1813], ["N", 0.5, 0.5, 0.1813], ["N", 0.6667, 0.8333, 0.1813], ["N", 0.5, 0.0, 0.1813], ["N", 0.6667, 0.3333, 0.1813], ["N", 0.8333, 0.6667, 0.1813], ["N", 0.8333, 0.1667, 0.1813], ["Ga", 0.0, 0.5, 0.2234], ["Ga", 0.1667, 0.8333, 0.2234], ["Ga", 0.0, 0.0, 0.2234], ["Ga", 0.1667, 0.3333, 0.2234], ["Ga", 0.3333, 0.6667, 0.2234], ["Ga", 0.3333, 0.1667, 0.2234], ["Ga", 0.5, 0.5, 0.2234], ["Ga", 0.6667, 0.8333, 0.2234], ["Ga", 0.5, 0.0, 0.2234], ["Ga", 0.6667, 0.3333, 0.2234], ["Ga", 0.8333, 0.6667, 0.2234], ["Ga", 0.8333, 0.1667, 0.2234], ["N", 0.1667, 0.6667, 0.2371], ["N", 0.3333, 1.0, 0.2371], ["N", 0.1667, 0.1667, 0.2371], ["N", 0.3333, 0.5, 0.2371], ["N", 0.5, 0.8333, 0.2371], ["N", 0.5, 0.3333, 0.2371], ["N", 0.6667, 0.6667, 0.2371], ["N", 0.8333, 1.0, 0.2371], ["N", 0.6667, 0.1667, 0.2371], ["N", 0.8333, 0.5, 0.2371], ["N", 0.0, 0.8333, 0.2371], ["N", 1.0, 0.3333, 0.2371], ["H", 0.3333, 1.0, 0.259], ["H", 0.1667, 0.1667, 0.259], ["H", 0.3333, 0.5, 0.259], ["H", 0.5, 0.8333, 0.259], ["H", 0.6667, 0.6667, 0.259], ["H", 0.6667, 0.1667, 0.259], ["H", 0.8333, 0.5, 0.259], ["H", 0.0, 0.8333, 0.259], ["H", 1.0, 0.3333, 0.259], ["O", 0.4599, 0.8756, 0.8127], ["O", 0.6063, 0.4344, 0.6911], ["O", 0.0746, 0.9293, 0.8993], ["O", 0.6496, 0.1638, 0.7365], ["O", 0.7336, 0.5308, 0.7944], ["O", 0.1398, 0.1505, 0.7638], ["Ga", 0.1414, 0.9888, 0.778], ["O", 0.6689, 0.3097, 0.9583], ["O", 0.4103, 0.6587, 0.7636], ["O", 0.8278, 0.6508, 0.6445], ["Ga", 0.5453, 0.8363, 0.7762], ["O", 0.7459, 0.8111, 0.6926], ["O", 0.5479, 0.3633, 0.8468], ["O", 0.5008, 0.9992, 0.6437], ["Ga", 0.3101, 0.2479, 0.8831], ["Ga", 0.625, 0.2973, 0.7139], ["Ga", 0.2417, 0.9886, 0.8434], ["O", 0.3236, 0.9163, 0.9125], ["Ga", 0.6582, 0.6691, 0.9438], ["O", 0.9792, 0.5952, 0.6952], ["O", 0.8333, 0.6802, 0.892], ["O", 0.6664, 0.4218, 0.909], ["Ga", 0.5491, 0.823, 0.8373], ["O", 0.2034, 0.841, 0.6392], ["O", 0.0374, 0.0422, 0.9598], ["Ga", 0.4197, 0.6018, 0.891], ["O", 0.2387, 0.8878, 0.6922], ["Ga", 0.0236, 0.7614, 0.8838], ["O", 0.7822, 0.4234, 0.7422], ["O", 0.0991, 0.8051, 0.8472], ["O", 0.8496, 0.5039, 0.8491], ["O", 0.5232, 0.4881, 0.9571], ["Ga", 0.5816, 0.3688, 0.8084], ["O", 0.469, 0.9441, 0.7629], ["O", 0.3492, 0.1593, 0.642], ["O", 0.6594, 0.8151, 0.9606], ["O", 0.4414, 0.4327, 0.8038], ["Tm", 0.0832, 0.7436, 0.7326], ["O", 0.2623, 0.5791, 0.9071], ["O", 0.3695, 0.1956, 0.9612], ["O", 0.1892, 0.8621, 0.9623], ["Ga", 0.4842, 0.5057, 0.8415], ["Ga", 0.75, 0.0842, 0.8789], ["O", 0.2853, 0.0247, 0.8041], ["O", 0.8967, 0.3891, 0.7979], ["Ga", 0.1586, 0.5128, 0.9439], ["O", 0.1943, 0.123, 0.8547], ["O", 0.1701, 0.4783, 0.6907], ["Ga", 0.5019, 0.3206, 0.6593], ["Tm", 0.2018, 0.0325, 0.9357], ["Ga", 0.4591, 0.0633, 0.8923], ["O", 0.502, 0.9942, 0.9628], ["O", 0.8212, 0.1591, 0.9611], ["O", 0.8164, 0.152, 0.6442], ["O", 0.9693, 0.969, 0.6444], ["Ga", 0.0284, 0.2241, 0.7793], ["Ga", 0.072, 0.5181, 0.781], ["O", 0.6625, 0.8035, 0.6404], ["O", 0.5982, 0.6802, 0.9062], ["O", 0.0151, 0.5291, 0.9628], ["O", 0.9727, 0.878, 0.7968], ["Tm", 0.0035, 0.1939, 0.9353], ["Ga", 0.8374, 0.4934, 0.6633], ["Ga", 0.8629, 0.9417, 0.8149], ["Ga", 0.4508, 0.0241, 0.7971], ["Ga", 0.8156, 0.8029, 0.6573], ["Ga", 0.7659, 0.5693, 0.7565], ["O", 0.8974, 0.2369, 0.7545], ["O", 0.7067, 0.91, 0.7469], ["Ga", 0.6672, 0.1401, 0.6657], ["O", 0.6679, 0.3511, 0.6406], ["O", 0.3896, 0.4311, 0.8765], ["O", 0.4988, 0.1535, 0.6855], ["O", 0.159, 0.3299, 0.6424], ["O", 0.2029, 0.1958, 0.6949], ["Ga", 0.2577, 0.2134, 0.7313], ["O", 0.6201, 0.996, 0.6947], ["O", 0.669, 0.8344, 0.8061], ["O", 0.1221, 0.5548, 0.7416], ["O", 0.161, 0.1914, 0.9077], ["O", 0.9125, 0.1723, 0.7028], ["Ga", 0.7045, 0.4939, 0.8714], ["Ga", 0.3364, 0.8461, 0.9465], ["Ga", 0.2977, 0.5803, 0.724], ["O", 0.4391, 0.57, 0.6942], ["O", 0.937, 0.1252, 0.8099], ["O", 0.4172, 0.039, 0.8548], ["Ga", 0.7564, 0.0756, 0.7255], ["O", 0.635, 0.1075, 0.9069], ["Ga", 0.7572, 0.2783, 0.7699], ["O", 0.4513, 0.4491, 0.6431], ["O", 0.6508, 0.8932, 0.8696], ["O", 0.895, 0.0805, 0.8964], ["O", 0.8938, 0.7458, 0.7412], ["Ga", 0.3336, 0.0006, 0.66], ["O", 0.5912, 0.2181, 0.7931], ["O", 0.8136, 0.6532, 0.9575], ["O", 0.0026, 0.3827, 0.9173], ["O", 0.0424, 0.6278, 0.9021], ["O", 0.3593, 0.7562, 0.7071], ["O", 0.0709, 0.445, 0.8503], ["Tm", 0.1718, 0.6784, 0.6693], ["Tm", 0.4221, 0.9775, 0.7207], ["Ga", 0.3489, 0.4816, 0.7778], ["O", 0.3158, 0.4176, 0.7393], ["Ga", 0.0282, 0.046, 0.8791], ["O", 0.7764, 0.3219, 0.6864], ["Ga", 0.7542, 0.7858, 0.7308], ["O", 0.8931, 0.9066, 0.8533], ["O", 0.9945, 0.5193, 0.6422], ["Ga", 0.0913, 0.5017, 0.8864], ["Tm", 0.9296, 0.6773, 0.8175], ["O", 0.3155, 0.6801, 0.9604], ["O", 0.4552, 0.2867, 0.7343], ["Tm", 0.5356, 0.7891, 0.6764], ["O", 0.1658, 0.365, 0.961], ["Ga", 0.495, 0.4673, 0.7179], ["Ga", 0.6606, 0.138, 0.9462], ["Tm", 0.9669, 0.3893, 0.7124], ["Ga", 0.8895, 0.3605, 0.8388], ["O", 0.1613, 0.4139, 0.7881], ["Ga", 0.5218, 0.3302, 0.9383], ["O", 0.7557, 0.1906, 0.8497], ["O", 0.4115, 0.1959, 0.9069], ["Tm", 0.0302, 0.1575, 0.6696], ["O", 0.6744, 0.6307, 0.8487], ["O", 0.3414, 0.6515, 0.6453], ["O", 0.0522, 0.6735, 0.7821], ["O", 0.6255, 0.6008, 0.7425], ["Ga", 0.7386, 0.7744, 0.8764], ["O", 0.432, 0.644, 0.8505], ["Ga", 0.3061, 0.475, 0.6628], ["Tm", 0.8683, 0.5252, 0.9317], ["O", 0.2159, 0.9569, 0.7455]]}, "structure_after_r2scan": {"lattice_angstrom": [[9.567, 5.524, 0.0], [-9.567, 5.524, 0.0], [0.0, 0.0, 46.513]], "sites_fractional": [["Ga", 0.9985, 0.4982, 0.6034], ["Ga", 0.1682, 0.8323, 0.6017], ["Ga", 0.9946, 0.9933, 0.604], ["Ga", 0.1639, 0.3313, 0.6028], ["Ga", 0.3332, 0.665, 0.6038], ["Ga", 0.332, 0.1643, 0.6021], ["Ga", 0.4941, 0.4949, 0.6033], ["Ga", 0.6648, 0.8296, 0.6011], ["Ga", 0.4983, 0.9984, 0.6036], ["Ga", 0.6653, 0.3332, 0.601], ["Ga", 0.8309, 0.6594, 0.6033], ["Ga", 0.8287, 0.1635, 0.605], ["N", 0.1671, 0.6636, 0.5894], ["N", 0.3344, 0.0001, 0.5884], ["N", 0.1622, 0.1615, 0.5903], ["N", 0.3304, 0.4985, 0.5893], ["N", 0.4977, 0.8316, 0.5897], ["N", 0.4969, 0.3313, 0.5886], ["N", 0.6641, 0.6597, 0.5894], ["N", 0.8322, 0.999, 0.5894], ["N", 0.6645, 0.1647, 0.5896], ["N", 0.8334, 0.4982, 0.5886], ["N", 0.9972, 0.8289, 0.59], ["N", 0.9961, 0.33, 0.5901], ["Ga", 0.1669, 0.6658, 0.5475], ["Ga", 0.3342, 0.0004, 0.547], ["Ga", 0.1658, 0.1658, 0.5478], ["Ga", 0.3331, 0.5002, 0.5475], ["Ga", 0.4991, 0.8332, 0.5475], ["Ga", 0.4996, 0.3334, 0.547], ["Ga", 0.6663, 0.6651, 0.5474], ["Ga", 0.8338, 0.0009, 0.5476], ["Ga", 0.6666, 0.166, 0.5476], ["Ga", 0.8339, 0.5004, 0.547], ["Ga", 0.9994, 0.8329, 0.5476], ["Ga", 0.999, 0.3328, 0.548], ["N", 0.0, 0.5, 0.5336], ["N", 0.1667, 0.8333, 0.5336], ["N", 0.0, 0.0, 0.5336], ["N", 0.1667, 0.3333, 0.5336], ["N", 0.3333, 0.6667, 0.5336], ["N", 0.3333, 0.1667, 0.5336], ["N", 0.5, 0.5, 0.5336], ["N", 0.6667, 0.8333, 0.5336], ["N", 0.5, 0.0, 0.5336], ["N", 0.6667, 0.3333, 0.5336], ["N", 0.8333, 0.6667, 0.5336], ["N", 0.8333, 0.1667, 0.5336], ["Ga", 0.0, 0.5, 0.4915], ["Ga", 0.1667, 0.8333, 0.4915], ["Ga", 0.0, 0.0, 0.4915], ["Ga", 0.1667, 0.3333, 0.4915], ["Ga", 0.3333, 0.6667, 0.4915], ["Ga", 0.3333, 0.1667, 0.4915], ["Ga", 0.5, 0.5, 0.4915], ["Ga", 0.6667, 0.8333, 0.4915], ["Ga", 0.5, 0.0, 0.4915], ["Ga", 0.6667, 0.3333, 0.4915], ["Ga", 0.8333, 0.6667, 0.4915], ["Ga", 0.8333, 0.1667, 0.4915], ["N", 0.1667, 0.6667, 0.4778], ["N", 0.3333, 1.0, 0.4778], ["N", 0.1667, 0.1667, 0.4778], ["N", 0.3333, 0.5, 0.4778], ["N", 0.5, 0.8333, 0.4778], ["N", 0.5, 0.3333, 0.4778], ["N", 0.6667, 0.6667, 0.4778], ["N", 0.8333, 1.0, 0.4778], ["N", 0.6667, 0.1667, 0.4778], ["N", 0.8333, 0.5, 0.4778], ["N", 0.0, 0.8333, 0.4778], ["N", 1.0, 0.3333, 0.4778], ["Ga", 0.1667, 0.6667, 0.4357], ["Ga", 0.3333, 1.0, 0.4357], ["Ga", 0.1667, 0.1667, 0.4357], ["Ga", 0.3333, 0.5, 0.4357], ["Ga", 0.5, 0.8333, 0.4357], ["Ga", 0.5, 0.3333, 0.4357], ["Ga", 0.6667, 0.6667, 0.4357], ["Ga", 0.8333, 1.0, 0.4357], ["Ga", 0.6667, 0.1667, 0.4357], ["Ga", 0.8333, 0.5, 0.4357], ["Ga", 0.0, 0.8333, 0.4357], ["Ga", 1.0, 0.3333, 0.4357], ["N", 0.0, 0.5, 0.4219], ["N", 0.1667, 0.8333, 0.4219], ["N", 0.0, 0.0, 0.4219], ["N", 0.1667, 0.3333, 0.4219], ["N", 0.3333, 0.6667, 0.4219], ["N", 0.3333, 0.1667, 0.4219], ["N", 0.5, 0.5, 0.4219], ["N", 0.6667, 0.8333, 0.4219], ["N", 0.5, 0.0, 0.4219], ["N", 0.6667, 0.3333, 0.4219], ["N", 0.8333, 0.6667, 0.4219], ["N", 0.8333, 0.1667, 0.4219], ["Ga", 0.0, 0.5, 0.3799], ["Ga", 0.1667, 0.8333, 0.3799], ["Ga", 0.0, 0.0, 0.3799], ["Ga", 0.1667, 0.3333, 0.3799], ["Ga", 0.3333, 0.6667, 0.3799], ["Ga", 0.3333, 0.1667, 0.3799], ["Ga", 0.5, 0.5, 0.3799], ["Ga", 0.6667, 0.8333, 0.3799], ["Ga", 0.5, 0.0, 0.3799], ["Ga", 0.6667, 0.3333, 0.3799], ["Ga", 0.8333, 0.6667, 0.3799], ["Ga", 0.8333, 0.1667, 0.3799], ["N", 0.1667, 0.6667, 0.3661], ["N", 0.3333, 1.0, 0.3661], ["N", 0.1667, 0.1667, 0.3661], ["N", 0.3333, 0.5, 0.3661], ["N", 0.5, 0.8333, 0.3661], ["N", 0.5, 0.3333, 0.3661], ["N", 0.6667, 0.6667, 0.3661], ["N", 0.8333, 1.0, 0.3661], ["N", 0.6667, 0.1667, 0.3661], ["N", 0.8333, 0.5, 0.3661], ["N", 0.0, 0.8333, 0.3661], ["N", 1.0, 0.3333, 0.3661], ["H", 0.3333, 1.0, 0.3442], ["H", 0.1667, 0.1667, 0.3442], ["H", 0.3333, 0.5, 0.3442], ["H", 0.5, 0.8333, 0.3442], ["H", 0.6667, 0.6667, 0.3442], ["H", 0.6667, 0.1667, 0.3442], ["H", 0.8333, 0.5, 0.3442], ["H", 0.0, 0.8333, 0.3442], ["H", 1.0, 0.3333, 0.3442], ["Ga", 0.0032, 0.5053, 0.0019], ["Ga", 0.1667, 0.836, 0.0013], ["Ga", 0.0044, 0.0061, 0.9982], ["Ga", 0.1698, 0.3388, 0.9999], ["Ga", 0.3357, 0.6715, 0.0008], ["Ga", 0.3393, 0.1728, 0.0002], ["Ga", 0.5028, 0.4997, 0.9985], ["Ga", 0.6688, 0.8346, 0.9991], ["Ga", 0.4997, 0.0006, 0.003], ["Ga", 0.6688, 0.3336, 0.0001], ["Ga", 0.8321, 0.6687, 0.998], ["Ga", 0.8344, 0.1672, 0.0012], ["N", 0.17, 0.6714, 0.0152], ["N", 0.3347, 0.0045, 0.0149], ["N", 0.1718, 0.1729, 0.0136], ["N", 0.3388, 0.5047, 0.0128], ["N", 0.5027, 0.8349, 0.0144], ["N", 0.5059, 0.3378, 0.0139], ["N", 0.6667, 0.6659, 0.0134], ["N", 0.8362, 0.0014, 0.0135], ["N", 0.6682, 0.1687, 0.0143], ["N", 0.8328, 0.5023, 0.0132], ["N", 0.9979, 0.8351, 0.0127], ["N", 0.0008, 0.3354, 0.0142], ["Ga", 0.1675, 0.6677, 0.0564], ["Ga", 0.3332, 0.0008, 0.0563], ["Ga", 0.1671, 0.1673, 0.0554], ["Ga", 0.3345, 0.5006, 0.0553], ["Ga", 0.5006, 0.8329, 0.056], ["Ga", 0.5008, 0.3343, 0.0557], ["Ga", 0.6666, 0.6662, 0.0551], ["Ga", 0.8339, 0.9996, 0.0553], ["Ga", 0.6672, 0.1674, 0.0562], ["Ga", 0.8328, 0.5008, 0.0554], ["Ga", 0.9989, 0.8335, 0.0551], ["Ga", 0.0003, 0.3334, 0.0559], ["N", 0.0, 0.5, 0.0696], ["N", 0.1667, 0.8333, 0.0696], ["N", 0.0, 0.0, 0.0696], ["N", 0.1667, 0.3333, 0.0696], ["N", 0.3333, 0.6667, 0.0696], ["N", 0.3333, 0.1667, 0.0696], ["N", 0.5, 0.5, 0.0696], ["N", 0.6667, 0.8333, 0.0696], ["N", 0.5, 0.0, 0.0696], ["N", 0.6667, 0.3333, 0.0696], ["N", 0.8333, 0.6667, 0.0696], ["N", 0.8333, 0.1667, 0.0696], ["Ga", 0.0, 0.5, 0.1117], ["Ga", 0.1667, 0.8333, 0.1117], ["Ga", 0.0, 0.0, 0.1117], ["Ga", 0.1667, 0.3333, 0.1117], ["Ga", 0.3333, 0.6667, 0.1117], ["Ga", 0.3333, 0.1667, 0.1117], ["Ga", 0.5, 0.5, 0.1117], ["Ga", 0.6667, 0.8333, 0.1117], ["Ga", 0.5, 0.0, 0.1117], ["Ga", 0.6667, 0.3333, 0.1117], ["Ga", 0.8333, 0.6667, 0.1117], ["Ga", 0.8333, 0.1667, 0.1117], ["N", 0.1667, 0.6667, 0.1254], ["N", 0.3333, 1.0, 0.1254], ["N", 0.1667, 0.1667, 0.1254], ["N", 0.3333, 0.5, 0.1254], ["N", 0.5, 0.8333, 0.1254], ["N", 0.5, 0.3333, 0.1254], ["N", 0.6667, 0.6667, 0.1254], ["N", 0.8333, 1.0, 0.1254], ["N", 0.6667, 0.1667, 0.1254], ["N", 0.8333, 0.5, 0.1254], ["N", 0.0, 0.8333, 0.1254], ["N", 1.0, 0.3333, 0.1254], ["Ga", 0.1667, 0.6667, 0.1675], ["Ga", 0.3333, 1.0, 0.1675], ["Ga", 0.1667, 0.1667, 0.1675], ["Ga", 0.3333, 0.5, 0.1675], ["Ga", 0.5, 0.8333, 0.1675], ["Ga", 0.5, 0.3333, 0.1675], ["Ga", 0.6667, 0.6667, 0.1675], ["Ga", 0.8333, 1.0, 0.1675], ["Ga", 0.6667, 0.1667, 0.1675], ["Ga", 0.8333, 0.5, 0.1675], ["Ga", 0.0, 0.8333, 0.1675], ["Ga", 1.0, 0.3333, 0.1675], ["N", 0.0, 0.5, 0.1813], ["N", 0.1667, 0.8333, 0.1813], ["N", 0.0, 0.0, 0.1813], ["N", 0.1667, 0.3333, 0.1813], ["N", 0.3333, 0.6667, 0.1813], ["N", 0.3333, 0.1667, 0.1813], ["N", 0.5, 0.5, 0.1813], ["N", 0.6667, 0.8333, 0.1813], ["N", 0.5, 0.0, 0.1813], ["N", 0.6667, 0.3333, 0.1813], ["N", 0.8333, 0.6667, 0.1813], ["N", 0.8333, 0.1667, 0.1813], ["Ga", 0.0, 0.5, 0.2234], ["Ga", 0.1667, 0.8333, 0.2234], ["Ga", 0.0, 0.0, 0.2234], ["Ga", 0.1667, 0.3333, 0.2234], ["Ga", 0.3333, 0.6667, 0.2234], ["Ga", 0.3333, 0.1667, 0.2234], ["Ga", 0.5, 0.5, 0.2234], ["Ga", 0.6667, 0.8333, 0.2234], ["Ga", 0.5, 0.0, 0.2234], ["Ga", 0.6667, 0.3333, 0.2234], ["Ga", 0.8333, 0.6667, 0.2234], ["Ga", 0.8333, 0.1667, 0.2234], ["N", 0.1667, 0.6667, 0.2371], ["N", 0.3333, 1.0, 0.2371], ["N", 0.1667, 0.1667, 0.2371], ["N", 0.3333, 0.5, 0.2371], ["N", 0.5, 0.8333, 0.2371], ["N", 0.5, 0.3333, 0.2371], ["N", 0.6667, 0.6667, 0.2371], ["N", 0.8333, 1.0, 0.2371], ["N", 0.6667, 0.1667, 0.2371], ["N", 0.8333, 0.5, 0.2371], ["N", 0.0, 0.8333, 0.2371], ["N", 1.0, 0.3333, 0.2371], ["H", 0.3333, 1.0, 0.259], ["H", 0.1667, 0.1667, 0.259], ["H", 0.3333, 0.5, 0.259], ["H", 0.5, 0.8333, 0.259], ["H", 0.6667, 0.6667, 0.259], ["H", 0.6667, 0.1667, 0.259], ["H", 0.8333, 0.5, 0.259], ["H", 0.0, 0.8333, 0.259], ["H", 1.0, 0.3333, 0.259], ["O", 0.458, 0.8886, 0.8125], ["O", 0.5924, 0.4308, 0.6918], ["O", 0.07, 0.931, 0.8985], ["O", 0.6461, 0.1659, 0.7368], ["O", 0.7232, 0.537, 0.794], ["O", 0.1376, 0.1645, 0.7655], ["Ga", 0.1294, 0.0021, 0.7806], ["O", 0.6671, 0.3117, 0.9582], ["O", 0.4041, 0.6683, 0.7646], ["O", 0.8266, 0.6539, 0.6446], ["Ga", 0.536, 0.844, 0.7769], ["O", 0.7459, 0.8176, 0.6925], ["O", 0.5363, 0.3681, 0.847], ["O", 0.5008, 0.0016, 0.644], ["Ga", 0.3069, 0.2519, 0.8826], ["Ga", 0.617, 0.2981, 0.7141], ["Ga", 0.2349, 0.9884, 0.8439], ["O", 0.3241, 0.9197, 0.9127], ["Ga", 0.6553, 0.6685, 0.9433], ["O", 0.9759, 0.6024, 0.6953], ["O", 0.8223, 0.687, 0.8918], ["O", 0.6582, 0.4285, 0.9092], ["Ga", 0.5396, 0.8304, 0.8377], ["O", 0.2032, 0.8469, 0.64], ["O", 0.0361, 0.0435, 0.9597], ["Ga", 0.4114, 0.607, 0.891], ["O", 0.238, 0.8925, 0.6937], ["Ga", 0.0105, 0.7607, 0.8833], ["O", 0.7725, 0.4263, 0.7419], ["O", 0.0897, 0.8061, 0.8469], ["O", 0.8379, 0.5114, 0.8488], ["O", 0.52, 0.489, 0.9574], ["Ga", 0.5722, 0.376, 0.8086], ["O", 0.4516, 0.9469, 0.7627], ["O", 0.351, 0.1645, 0.6421], ["O", 0.6622, 0.8162, 0.9607], ["O", 0.4321, 0.4387, 0.8036], ["Tm", 0.077, 0.7559, 0.7328], ["O", 0.2539, 0.5835, 0.9073], ["O", 0.3678, 0.1946, 0.9611], ["O", 0.1901, 0.8641, 0.9625], ["Ga", 0.4707, 0.5105, 0.8415], ["Ga", 0.7474, 0.0931, 0.8783], ["O", 0.2757, 0.0275, 0.8044], ["O", 0.893, 0.4058, 0.7977], ["Ga", 0.1556, 0.5152, 0.9441], ["O", 0.19, 0.1255, 0.8544], ["O", 0.165, 0.4829, 0.6902], ["Ga", 0.5018, 0.3286, 0.6587], ["Tm", 0.199, 0.0318, 0.9351], ["Ga", 0.4565, 0.067, 0.8921], ["O", 0.5022, 0.9949, 0.9628], ["O", 0.8186, 0.16, 0.9612], ["O", 0.8176, 0.1566, 0.6444], ["O", 0.9694, 0.9724, 0.6444], ["Ga", 0.0255, 0.2355, 0.7802], ["Ga", 0.0708, 0.5313, 0.7805], ["O", 0.6644, 0.8066, 0.6399], ["O", 0.5884, 0.6847, 0.9066], ["O", 0.0136, 0.5325, 0.9632], ["O", 0.9606, 0.8835, 0.7973], ["Tm", 0.0006, 0.1948, 0.9351], ["Ga", 0.8379, 0.4983, 0.6634], ["Ga", 0.8525, 0.9492, 0.8154], ["Ga", 0.4437, 0.0335, 0.7968], ["Ga", 0.816, 0.8068, 0.6574], ["Ga", 0.7518, 0.57, 0.7558], ["O", 0.8933, 0.2459, 0.7553], ["O", 0.6971, 0.9135, 0.747], ["Ga", 0.6675, 0.1436, 0.6659], ["O", 0.6673, 0.3568, 0.6406], ["O", 0.3759, 0.4348, 0.8764], ["O", 0.4965, 0.1519, 0.6857], ["O", 0.1602, 0.3313, 0.6425], ["O", 0.1914, 0.1836, 0.6964], ["Ga", 0.2447, 0.1695, 0.7318], ["O", 0.6229, 0.9986, 0.6945], ["O", 0.6607, 0.8415, 0.8067], ["O", 0.1193, 0.5668, 0.741], ["O", 0.1582, 0.192, 0.9077], ["O", 0.9112, 0.1794, 0.7035], ["Ga", 0.6938, 0.5012, 0.8715], ["Ga", 0.3364, 0.8478, 0.9465], ["Ga", 0.2925, 0.583, 0.7236], ["O", 0.4354, 0.5693, 0.6928], ["O", 0.9279, 0.1328, 0.81], ["O", 0.4105, 0.0376, 0.8548], ["Ga", 0.7577, 0.0829, 0.7264], ["O", 0.6337, 0.1158, 0.9067], ["Ga", 0.7527, 0.2871, 0.7702], ["O", 0.4511, 0.4544, 0.6422], ["O", 0.6433, 0.9015, 0.8699], ["O", 0.8928, 0.089, 0.8955], ["O", 0.8826, 0.7474, 0.7414], ["Ga", 0.333, 0.0063, 0.6609], ["O", 0.5849, 0.2263, 0.793], ["O", 0.8095, 0.6505, 0.9577], ["O", 0.9956, 0.3843, 0.9178], ["O", 0.0295, 0.6273, 0.9016], ["O", 0.3627, 0.7581, 0.7058], ["O", 0.0613, 0.4496, 0.8505], ["Tm", 0.1715, 0.6829, 0.67], ["Tm", 0.4333, 0.9757, 0.719], ["Ga", 0.3424, 0.4889, 0.7772], ["O", 0.3091, 0.4294, 0.739], ["Ga", 0.0241, 0.0494, 0.8786], ["O", 0.7727, 0.3265, 0.6866], ["Ga", 0.7417, 0.7862, 0.7309], ["O", 0.8846, 0.9116, 0.8533], ["O", 0.9948, 0.5239, 0.6423], ["Ga", 0.0829, 0.5037, 0.8868], ["Tm", 0.9225, 0.6819, 0.8163], ["O", 0.3143, 0.6814, 0.9607], ["O", 0.4437, 0.2813, 0.7347], ["Tm", 0.5366, 0.7896, 0.6757], ["O", 0.1624, 0.3665, 0.961], ["Ga", 0.474, 0.4578, 0.7184], ["Ga", 0.6586, 0.1401, 0.9461], ["Tm", 0.963, 0.3955, 0.713], ["Ga", 0.8812, 0.3706, 0.8385], ["O", 0.1559, 0.4254, 0.7884], ["Ga", 0.5168, 0.3315, 0.9383], ["O", 0.7481, 0.2009, 0.8499], ["O", 0.4065, 0.1976, 0.9065], ["Tm", 0.0276, 0.1605, 0.6703], ["O", 0.6596, 0.635, 0.8492], ["O", 0.3394, 0.6554, 0.6447], ["O", 0.052, 0.6878, 0.7811], ["O", 0.6127, 0.6, 0.7413], ["Ga", 0.7289, 0.7806, 0.8764], ["O", 0.4208, 0.6518, 0.8508], ["Ga", 0.3045, 0.4805, 0.6622], ["Tm", 0.8614, 0.5182, 0.9321], ["O", 0.1964, 0.9802, 0.745]]}, "definitions": "The barrier for holes is the channel's valence edge less the insulator's, and that for electrons is the insulator's conduction edge less the channel's. By our own rule, the glass's valence edge passes over one filled level for every 20 anions, which in oxides usually puts it 0.2 to 0.7 eV under the highest, and with nitrogen can put it further. Its conduction edge passes over up to as many empty levels that are spread over fewer than ten atoms.", "run_times": ["r²SCAN and HSE06 on the channel's crystal in our DFT code (4 atoms): 11 s on 16 vCPUs (Intel Xeon).", "melt, quench and vibrations of the glass with PET-MAD, 6 runs (115 atoms): 1,318 to 2,578 s each on 4 vCPUs (AMD EPYC, Intel Xeon).", "r²SCAN relaxation of the glass in our DFT code, 6 runs (115 atoms): 216 to 492 s each on 16 vCPUs (Intel Xeon).", "levels of the glass in our DFT code, once with HSE06 and twice with dielectric-dependent PBE0, 6 runs (115 atoms): 475 to 921 s each on 16 vCPUs (Intel Xeon).", "melt and quench of the insulator on the channel with PET-MAD, 10 runs (302 atoms): 955 to 1,987 s each on 16 vCPUs (AMD EPYC, Intel Xeon).", "r²SCAN relaxation of the stack in our DFT code, 10 runs (392 atoms): 526 to 2,134 s each on 16 vCPUs (Intel Xeon)."]}